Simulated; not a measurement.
{"formula": "Y6PtIn2", "space_group": "P-62m", "property": "relaxed structure and formation energy", "method": {"name": "r²SCAN", "program": "dft", "known_error": "On alloys and other crystals with few anions or none in our tests, it missed measured formation enthalpies by 0.05 eV per atom and volumes by 1.5% on average. Its competing phases and elements may have used any of our builds. Put on one zero, their energies agreed within 0.13 meV per atom in nine of ten, but about one magnetic run in fifty ended in another state."}, "notes": ["A learned potential took the relaxation's first steps, and DFT finished it. No distortion of lower symmetry was looked for, except any that an order of spins or orbitals brings, so the crystal may be unstable against one.", "The values with spin–orbit coupling rest on a further run, with no atom moved and the spins started along c. All the others leave it out.", "The hull is built from a list of measured and predicted phases of these elements, in the same method. Most of those were relaxed by a learned potential and then loosely by DFT, which in a few left the potential's cell as it was.", "In our tests the cohesive energies of 22 transition metals missed by 0.4 eV per atom on average, and a compound carries its elements' errors in proportion.", "The states at the Fermi level are averaged over about 0.1 eV.", "A label such as Y1 counts that element's sites, in the structure's order.", "The formation energy is relative to hcp Y (ferromagnetic in r²SCAN, unlike the real metal; the moments lower that metal by about 40 meV per Y atom), fcc Pt and tetragonal In.", "Our list of phases has no other structure of this formula, so none was compared.", "r²SCAN can give a metal moments that are too large, or that the real one lacks, and can choose the wrong order."], "structure": {"cell": {"a": 8.712, "c": 3.872}, "sites": [["Y", "3f", 0.4003, 0, 0], ["Y", "3g", 0.7556, 0, 0.5], ["Pt", "1a", 0, 0, 0], ["In", "2d", "1/3", "2/3", 0.5]], "relaxed_in": "r²SCAN", "before_relaxation": {"source": "a calculated one from the Alexandria database", "space_group": "P-62m", "cell": {"a": 8.711, "c": 3.86}, "sites": [["Y", "3f", 0.3958, 0, 0], ["Y", "3g", 0.7535, 0, 0.5], ["Pt", "1a", 0, 0, 0], ["In", "2d", "1/3", "2/3", 0.5]]}}, "values": {"formation_energy_eV_per_atom": -0.667, "energy_above_hull_meV_per_atom": 14, "cohesive_energy_eV_per_atom": 4.58, "band_gap_eV": 0.0, "states_at_fermi_level_per_eV_per_atom": 0.66, "unenhanced_sommerfeld_coefficient_mJ_per_K2_per_mol_of_atoms": 1.56, "density_g_per_cm3": 6.25, "volume_Å3_per_atom": 28.28, "magnetic_order": "ferromagnetic", "kind_of_order_is_decided_in_this_method": true, "net_moment_μB_per_formula_unit": 2.96, "formation_energy_with_spin_orbit_eV_per_atom": -0.669, "band_gap_with_spin_orbit_eV": 0.0, "states_at_fermi_level_with_spin_orbit_per_eV_per_atom": 0.65, "dimensions_of_bonding": 3, "is_polar": false, "nearest_neighbours_Å": {"Y–Pt": 2.88, "Y–In": 3.29}, "neighbours": {"Y1": "4 In at 3.29 Å, 1 Pt at 3.49 Å and 8 Y (4 at 3.61, 2 at 3.65 and 2 at 3.87 Å)", "Y2": "2 Pt at 2.88 Å (85° apart), 2 In at 3.36 Å and 8 Y (4 at 3.61, 2 at 3.65 and 2 at 3.69 Å)", "Pt": "9 Y (6 at 2.88 and 3 at 3.49 Å)", "In": "9 Y (6 at 3.29 and 3 at 3.36 Å)"}, "shortest_distances_of_other_pairs_Å": {"Pt–Pt": 3.87, "In–In": 3.87}, "lowest_mixture_of_other_formulas": [{"formula": "Y8PtIn3", "space_group": "P6_3mc", "share_of_atoms": 0.889, "formation_energy_eV_per_atom": -0.642, "structure_is_by_analogy": true}, {"formula": "Y2Pt", "space_group": "Pnma", "share_of_atoms": 0.111, "formation_energy_eV_per_atom": -0.998, "structure_is_from": "the Materials Project"}], "energy_above_that_mixture_meV_per_atom": 14}, "notes_on_the_results": {"notes": ["The relaxed crystal is itself among the listed phases, one from Alexandria."]}, "run_times": {"relaxation_and_ground_state": ["The learned potential PET-MAD, first guess at the structure, which DFT may not use (9 atoms): 14 s on 4 vCPUs (AMD EPYC).", "r²SCAN single point, 8 runs: from 10 s (9 atoms, 144 k-points, light settings) to 66 s (9 atoms, 468 k-points, spin-polarised) on 4 vCPUs (AMD EPYC), summing to 4.3 min.", "r²SCAN single point, 4 runs (spin-polarised): from 38 s (18 atoms, 72 k-points, light settings) to 61 s (18 atoms, 168 k-points) on 16 vCPUs (AMD EPYC), summing to 3.3 min.", "r²SCAN relaxation, 3 runs (spin-polarised): from 22 s (9 atoms, 250 k-points, 5 steps) to 53 s (18 atoms, 84 k-points, 5 steps) on 16 vCPUs (AMD EPYC), summing to 1.7 min.", "r²SCAN single point (18 atoms, 80 k-points, spin-polarised, light settings): 1.9 min on 16 vCPUs (AMD EPYC).", "r²SCAN single point with band energies (9 atoms, 468 k-points, bands at 108 k-points, spin-polarised): 33 s on 16 vCPUs (AMD EPYC).", "r²SCAN single point with density of states (9 atoms, 128 k-points, 1,024-point k-mesh for the density of states, spin-polarised): 22 s on 16 vCPUs (AMD EPYC).", "r²SCAN+SOC single point with density of states (9 atoms, 128 k-points, 1,024-point k-mesh for the density of states): 56 s on 16 vCPUs (AMD EPYC).", "Together these used 2.6 vCPU-hours."]}}